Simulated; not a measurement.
{"series": "Core levels after adsorption of the monoaminosilanes on α-cristobalite SiO₂(101) with 4.9 single silanols per nm²", "what_changes": "the amino group", "about": "These values are gathered from the members' own records, and the series may have further members that aren't given here. A pair of members is compared in the methods that have both. The methods disagree on it if two put it in opposite orders, each by more than any stated margin, and it's otherwise too close to tell if one is within that margin. Signs are counted likewise. A percentage is null where the mean size is within the margin. Agreement between methods doesn't show that they're right.", "quantities": [{"quantity": "Si 2p3/2 binding energy from the clean face's vacuum level, in eV", "methods_and_checks": ["Plane-wave PAW DFT in VASP 6.6.1, as the difference of total energies with and without a core hole, corrected on a surface for the hole's periodic images. Each functional takes the same structure, which r²SCAN+rVV10 in our DFT code relaxed, mostly from a learned potential's proposal. Each element's binding energies are tied to one measured line, so the functionals' agreement on their size shows little, and it's their changes between members that test them. The runs have a frozen core, and on our test molecules r²SCAN's 2p shifts of Al, Si, P and S were on average 6 to 7% larger than all-electron PySCF's, by up to 0.6 eV, and some metals' were off by as large a share or more. A small shift whose initial- and final-state parts nearly cancel can be off by a larger one. A member with unlike atoms of an element gives the sort that its note names. Unless the quantity names an element, that atom can be of another element from one member to the next, as the one that binds comes first. Outside metals each face has its own zero, its vacuum level, so a change of binding energy between faces includes that of their potentials, and spectra wouldn't show it as it stands. Members can differ in their site and coverage, and their own records have the known errors."], "members": [{"member": "SiH3(NMe2)", "note": "2p3/2 of Si in SiH3(NMe2) (which has no bond to the surface), bonded to 3 H and N; its sort is unchecked against measurements", "r²SCAN": 106.85, "HSE06": 106.86, "PBEsol": 106.77}, {"member": "SiH3(NEt2)", "note": "2p3/2 of Si in SiH3(NEt2) (which has no bond to the surface), bonded to 3 H and N; its sort is unchecked against measurements", "r²SCAN": 106.82, "HSE06": 106.85, "PBEsol": 106.76}, {"member": "SiH3(NiPr2)", "note": "2p3/2 of Si in SiH3(NiPr2) (which has no bond to the surface), bonded to 3 H and N; its sort is unchecked against measurements", "r²SCAN": 106.74, "HSE06": 106.77, "PBEsol": 106.69}], "agreement": {"margin": 0.1, "all methods": {"on_each_member's_sign": {"agree": 3, "disagree": 0}, "on_each_pair's_order": {"agree": 0, "disagree": 0, "too_close_to_tell": 3}}, "HSE06 against r²SCAN": {"on_each_member's_sign": {"agree": 3, "disagree": 0}, "on_each_pair's_order": {"agree": 0, "disagree": 0, "too_close_to_tell": 3}, "mean_difference": 0.0233, "mean_absolute_difference_as_percent_of_the_mean_size": 0.0, "mean_absolute_difference_in_changes_between_members_as_percent_of_their_mean_size": null}, "PBEsol against r²SCAN": {"on_each_member's_sign": {"agree": 3, "disagree": 0}, "on_each_pair's_order": {"agree": 0, "disagree": 0, "too_close_to_tell": 3}, "mean_difference": -0.0633, "mean_absolute_difference_as_percent_of_the_mean_size": 0.1, "mean_absolute_difference_in_changes_between_members_as_percent_of_their_mean_size": null}}}, {"quantity": "shift of the named atom's line from the free molecule's, in eV", "methods_and_checks": ["Plane-wave PAW DFT in VASP 6.6.1, as the difference of total energies with and without a core hole, corrected on a surface for the hole's periodic images. Each functional takes the same structure, which r²SCAN+rVV10 in our DFT code relaxed, mostly from a learned potential's proposal. Each element's binding energies are tied to one measured line, so the functionals' agreement on their size shows little, and it's their changes between members that test them. The runs have a frozen core, and on our test molecules r²SCAN's 2p shifts of Al, Si, P and S were on average 6 to 7% larger than all-electron PySCF's, by up to 0.6 eV, and some metals' were off by as large a share or more. A small shift whose initial- and final-state parts nearly cancel can be off by a larger one. A member with unlike atoms of an element gives the sort that its note names. Unless the quantity names an element, that atom can be of another element from one member to the next, as the one that binds comes first. Outside metals each face has its own zero, its vacuum level, so a change of binding energy between faces includes that of their potentials, and spectra wouldn't show it as it stands. Members can differ in their site and coverage, and their own records have the known errors."], "members": [{"member": "SiH3(NMe2)", "note": "2p3/2 of Si in SiH3(NMe2) (which has no bond to the surface), bonded to 3 H and N; counted from free SiH3(NMe2)'s Si bonded to 3 H and N; its sort is unchecked against measurements", "r²SCAN": 0.14, "HSE06": 0.13, "PBEsol": 0.09}, {"member": "SiH3(NEt2)", "note": "2p3/2 of Si in SiH3(NEt2) (which has no bond to the surface), bonded to 3 H and N; counted from free SiH3(NEt2)'s Si bonded to 3 H and N; its sort is unchecked against measurements", "r²SCAN": 0.28, "HSE06": 0.28, "PBEsol": 0.24}, {"member": "SiH3(NiPr2)", "note": "2p3/2 of Si in SiH3(NiPr2) (which has no bond to the surface), bonded to 3 H and N; counted from free SiH3(NiPr2)'s Si bonded to 3 H and N; its sort is unchecked against measurements", "r²SCAN": 0.33, "HSE06": 0.33, "PBEsol": 0.3}], "agreement": {"margin": 0.1, "all methods": {"on_each_member's_sign": {"agree": 2, "disagree": 0, "too_close_to_tell": 1}, "on_each_pair's_order": {"agree": 2, "disagree": 0, "too_close_to_tell": 1}}, "HSE06 against r²SCAN": {"on_each_member's_sign": {"agree": 3, "disagree": 0}, "on_each_pair's_order": {"agree": 2, "disagree": 0, "too_close_to_tell": 1}, "mean_difference": -0.00333, "mean_absolute_difference_as_percent_of_the_mean_size": 1.3, "mean_absolute_difference_in_changes_between_members_as_percent_of_their_mean_size": 5.3}, "PBEsol against r²SCAN": {"on_each_member's_sign": {"agree": 2, "disagree": 0, "too_close_to_tell": 1}, "on_each_pair's_order": {"agree": 2, "disagree": 0, "too_close_to_tell": 1}, "mean_difference": -0.04, "mean_absolute_difference_as_percent_of_the_mean_size": 16.0, "mean_absolute_difference_in_changes_between_members_as_percent_of_their_mean_size": 10.5}}}, {"quantity": "N 1s binding energy from the clean face's vacuum level, in eV", "methods_and_checks": ["Plane-wave PAW DFT in VASP 6.6.1, as the difference of total energies with and without a core hole, corrected on a surface for the hole's periodic images. Each functional takes the same structure, which r²SCAN+rVV10 in our DFT code relaxed, mostly from a learned potential's proposal. Each element's binding energies are tied to one measured line, so the functionals' agreement on their size shows little, and it's their changes between members that test them. The runs have a frozen core, and on our test molecules r²SCAN's 2p shifts of Al, Si, P and S were on average 6 to 7% larger than all-electron PySCF's, by up to 0.6 eV, and some metals' were off by as large a share or more. A small shift whose initial- and final-state parts nearly cancel can be off by a larger one. A member with unlike atoms of an element gives the sort that its note names. Unless the quantity names an element, that atom can be of another element from one member to the next, as the one that binds comes first. Outside metals each face has its own zero, its vacuum level, so a change of binding energy between faces includes that of their potentials, and spectra wouldn't show it as it stands. Members can differ in their site and coverage, and their own records have the known errors."], "members": [{"member": "SiH3(NMe2)", "note": "1s of N in SiH3(NMe2) (which has no bond to the surface), bonded to 2 C and Si; its sort is unchecked against measurements", "r²SCAN": 404.77, "HSE06": 404.81, "PBEsol": 404.92}, {"member": "SiH3(NEt2)", "note": "1s of N in SiH3(NEt2) (which has no bond to the surface), bonded to 2 C and Si; its sort is unchecked against measurements", "r²SCAN": 404.4, "HSE06": 404.46, "PBEsol": 404.55}, {"member": "SiH3(NiPr2)", "note": "1s of N in SiH3(NiPr2) (which has no bond to the surface), bonded to 2 C and Si; its sort is unchecked against measurements", "r²SCAN": 404.11, "HSE06": 404.16, "PBEsol": 404.27}], "agreement": {"margin": 0.1, "all methods": {"on_each_member's_sign": {"agree": 3, "disagree": 0}, "on_each_pair's_order": {"agree": 3, "disagree": 0}}, "HSE06 against r²SCAN": {"on_each_member's_sign": {"agree": 3, "disagree": 0}, "on_each_pair's_order": {"agree": 3, "disagree": 0}, "mean_difference": 0.05, "mean_absolute_difference_as_percent_of_the_mean_size": 0.0, "mean_absolute_difference_in_changes_between_members_as_percent_of_their_mean_size": 3.0}, "PBEsol against r²SCAN": {"on_each_member's_sign": {"agree": 3, "disagree": 0}, "on_each_pair's_order": {"agree": 3, "disagree": 0}, "mean_difference": 0.153, "mean_absolute_difference_as_percent_of_the_mean_size": 0.0, "mean_absolute_difference_in_changes_between_members_as_percent_of_their_mean_size": 1.5}}}, {"quantity": "C 1s binding energy from the clean face's vacuum level, in eV", "methods_and_checks": ["Plane-wave PAW DFT in VASP 6.6.1, as the difference of total energies with and without a core hole, corrected on a surface for the hole's periodic images. Each functional takes the same structure, which r²SCAN+rVV10 in our DFT code relaxed, mostly from a learned potential's proposal. Each element's binding energies are tied to one measured line, so the functionals' agreement on their size shows little, and it's their changes between members that test them. The runs have a frozen core, and on our test molecules r²SCAN's 2p shifts of Al, Si, P and S were on average 6 to 7% larger than all-electron PySCF's, by up to 0.6 eV, and some metals' were off by as large a share or more. A small shift whose initial- and final-state parts nearly cancel can be off by a larger one. A member with unlike atoms of an element gives the sort that its note names. Unless the quantity names an element, that atom can be of another element from one member to the next, as the one that binds comes first. Outside metals each face has its own zero, its vacuum level, so a change of binding energy between faces includes that of their potentials, and spectra wouldn't show it as it stands. Members can differ in their site and coverage, and their own records have the known errors."], "members": [{"member": "SiH3(NMe2)", "note": "1s of C in SiH3(NMe2) (which has no bond to the surface), bonded to 3 H and N; its sort is unchecked against measurements", "r²SCAN": 291.5, "HSE06": 291.51, "PBEsol": 291.44}, {"member": "SiH3(NEt2)", "note": "1s of C in SiH3(NEt2) (which has no bond to the surface), bonded to 2 H, N and C; its sort is unchecked against measurements", "r²SCAN": 291.15, "HSE06": 291.18, "PBEsol": 291.13}, {"member": "SiH3(NiPr2)", "note": "1s of C in SiH3(NiPr2) (which has no bond to the surface), bonded to H, N and 2 C; its sort is unchecked against measurements", "r²SCAN": 291.44, "HSE06": 291.49, "PBEsol": 291.47}], "agreement": {"margin": 0.1, "all methods": {"on_each_member's_sign": {"agree": 3, "disagree": 0}, "on_each_pair's_order": {"agree": 2, "disagree": 0, "too_close_to_tell": 1}}, "HSE06 against r²SCAN": {"on_each_member's_sign": {"agree": 3, "disagree": 0}, "on_each_pair's_order": {"agree": 2, "disagree": 0, "too_close_to_tell": 1}, "mean_difference": 0.03, "mean_absolute_difference_as_percent_of_the_mean_size": 0.0, "mean_absolute_difference_in_changes_between_members_as_percent_of_their_mean_size": 11.4}, "PBEsol against r²SCAN": {"on_each_member's_sign": {"agree": 3, "disagree": 0}, "on_each_pair's_order": {"agree": 2, "disagree": 0, "too_close_to_tell": 1}, "mean_difference": -0.0167, "mean_absolute_difference_as_percent_of_the_mean_size": 0.0, "mean_absolute_difference_in_changes_between_members_as_percent_of_their_mean_size": 25.7}}}]}